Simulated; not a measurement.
{"series": "Ions by the loss of CF3 from SnHₙ(CF3), in the gas", "what_changes": "the number of H ligands, n", "about": "These values are gathered from the members' own records, and the series may have further members that aren't given here. A pair of members is compared in the methods that have both. The methods disagree on it if two put it in opposite orders, each by more than any stated margin, and it's otherwise too close to tell if one is within that margin. Signs are counted likewise. A percentage is null where the mean size is within the margin. Agreement between methods doesn't show that they're right.", "quantities": [{"quantity": "the threshold at 0 K of dissociative attachment, with the electron on what is lost, in eV", "methods_and_checks": ["A threshold is the least energy that an electron has to bring for the parts at rest, with no barrier or resonance calculated, and a negative one means that the step gives out energy. Single points in PySCF, in a triple-zeta basis with diffuse functions (quadruple zeta for CCSD(T)), on ωB97X-D3(BJ) structures, with a shared spin–orbit shift and, unless the value is vertical, zero-point energy. A member may never have been made. Each ion has the lowest form that any start reached. Other isomers weren't searched for, and may lie lower. Thresholds of attachment aren't checked against measurements."], "members": [{"member": "e⁻ + Sn(CF3) → Sn + CF3⁻", "note": "One determinant may give only part of the spin–orbit lowering of the free Sn, so thresholds that produce it may be too high.", "ωB97M-V": 0.53, "PBE0-D3(BJ)": 0.69, "r²SCAN-D4": 0.66, "B2GP-PLYP-D3(BJ)": 0.61, "CCSD(T)": 0.53}, {"member": "e⁻ + SnH(CF3) → SnH + CF3⁻", "ωB97M-V": 0.57, "PBE0-D3(BJ)": 0.72, "r²SCAN-D4": 0.66, "B2GP-PLYP-D3(BJ)": 0.66, "CCSD(T)": 0.61}, {"member": "e⁻ + SnH2(CF3) → SnH2 + CF3⁻", "ωB97M-V": -0.12, "PBE0-D3(BJ)": 0.12, "r²SCAN-D4": 0.14, "B2GP-PLYP-D3(BJ)": -0.06, "CCSD(T)": -0.11}, {"member": "e⁻ + SnH3(CF3) → SnH3 + CF3⁻", "ωB97M-V": 1.06, "PBE0-D3(BJ)": 1.19, "r²SCAN-D4": 1.09, "B2GP-PLYP-D3(BJ)": 1.15, "CCSD(T)": 1.12}], "agreement": {"margin": 0.05, "all methods": {"on_each_member's_sign": {"agree": 3, "disagree": 1}, "on_each_pair's_order": {"agree": 5, "disagree": 0, "too_close_to_tell": 1}}, "PBE0-D3(BJ) against ωB97M-V": {"on_each_member's_sign": {"agree": 3, "disagree": 1}, "on_each_pair's_order": {"agree": 5, "disagree": 0, "too_close_to_tell": 1}, "mean_difference": 0.17, "mean_absolute_difference_as_percent_of_the_mean_size": 29.8, "mean_absolute_difference_in_changes_between_members_as_percent_of_their_mean_size": 9.5}, "r²SCAN-D4 against ωB97M-V": {"on_each_member's_sign": {"agree": 3, "disagree": 1}, "on_each_pair's_order": {"agree": 5, "disagree": 0, "too_close_to_tell": 1}, "mean_difference": 0.128, "mean_absolute_difference_as_percent_of_the_mean_size": 22.4, "mean_absolute_difference_in_changes_between_members_as_percent_of_their_mean_size": 20.4}, "B2GP-PLYP-D3(BJ) against ωB97M-V": {"on_each_member's_sign": {"agree": 4, "disagree": 0}, "on_each_pair's_order": {"agree": 5, "disagree": 0, "too_close_to_tell": 1}, "mean_difference": 0.08, "mean_absolute_difference_as_percent_of_the_mean_size": 14.0, "mean_absolute_difference_in_changes_between_members_as_percent_of_their_mean_size": 2.8}, "CCSD(T) against ωB97M-V": {"on_each_member's_sign": {"agree": 4, "disagree": 0}, "on_each_pair's_order": {"agree": 5, "disagree": 0, "too_close_to_tell": 1}, "mean_difference": 0.0275, "mean_absolute_difference_as_percent_of_the_mean_size": 4.8, "mean_absolute_difference_in_changes_between_members_as_percent_of_their_mean_size": 5.9}}}, {"quantity": "the threshold at 0 K of dissociative ionisation, in eV", "methods_and_checks": ["A threshold is the least energy that an electron has to bring for the parts at rest, with no barrier or resonance calculated, and a negative one means that the step gives out energy. Single points in PySCF, in a triple-zeta basis with diffuse functions (quadruple zeta for CCSD(T)), on ωB97X-D3(BJ) structures, with a shared spin–orbit shift and, unless the value is vertical, zero-point energy. A member may never have been made. Each ion has the lowest form that any start reached. Other isomers weren't searched for, and may lie lower. The check that follows covers only the members that are marked as within it. On 16 measured thresholds of dissociative ionisation (of halomethanes, three hydrides and three carbonyls), ωB97M-V is off by a mean of 0.25 eV (2.1%), which passes the limit of 3% that was set beforehand, as do its trends."], "members": [{"member": "e⁻ + Sn(CF3) → Sn⁺ + CF3 + 2 e⁻", "ωB97M-V": 9.4, "PBE0-D3(BJ)": 9.34, "r²SCAN-D4": 9.42, "B2GP-PLYP-D3(BJ)": 9.33, "CCSD(T)": 9.43}, {"member": "e⁻ + SnH(CF3) → SnH⁺ + CF3 + 2 e⁻", "ωB97M-V": 9.68, "PBE0-D3(BJ)": 9.57, "r²SCAN-D4": 9.63, "B2GP-PLYP-D3(BJ)": 9.58, "CCSD(T)": 9.68}, {"member": "e⁻ + SnH2(CF3) → SnH2⁺ (as loosely held pieces) + CF3 + 2 e⁻", "note": "SnH2⁺ has 2 stretched or broken Sn–H bonds (2.47 Å) and 1 new H–H contact at a bonding distance (0.76 Å). Without the long bonds, its pieces are Sn (Hirshfeld charge +0.86) and H2 (Hirshfeld charge +0.14). So this value isn't comparable with an intact ion's.", "ωB97M-V": 9.43, "PBE0-D3(BJ)": 9.37, "r²SCAN-D4": 9.46, "B2GP-PLYP-D3(BJ)": 9.22, "CCSD(T)": 9.4}, {"member": "e⁻ + SnH3(CF3) → SnH3⁺ + CF3 + 2 e⁻", "ωB97M-V": 10.46, "PBE0-D3(BJ)": 10.32, "r²SCAN-D4": 10.34, "B2GP-PLYP-D3(BJ)": 10.37, "CCSD(T)": 10.5}], "agreement": {"margin": 0.05, "all methods": {"on_each_member's_sign": {"agree": 4, "disagree": 0}, "on_each_pair's_order": {"agree": 5, "disagree": 0, "too_close_to_tell": 1}}, "PBE0-D3(BJ) against ωB97M-V": {"on_each_member's_sign": {"agree": 4, "disagree": 0}, "on_each_pair's_order": {"agree": 5, "disagree": 0, "too_close_to_tell": 1}, "mean_difference": -0.0925, "mean_absolute_difference_as_percent_of_the_mean_size": 0.9, "mean_absolute_difference_in_changes_between_members_as_percent_of_their_mean_size": 8.5}, "r²SCAN-D4 against ωB97M-V": {"on_each_member's_sign": {"agree": 4, "disagree": 0}, "on_each_pair's_order": {"agree": 5, "disagree": 0, "too_close_to_tell": 1}, "mean_difference": -0.03, "mean_absolute_difference_as_percent_of_the_mean_size": 0.6, "mean_absolute_difference_in_changes_between_members_as_percent_of_their_mean_size": 15.2}, "B2GP-PLYP-D3(BJ) against ωB97M-V": {"on_each_member's_sign": {"agree": 4, "disagree": 0}, "on_each_pair's_order": {"agree": 5, "disagree": 0, "too_close_to_tell": 1}, "mean_difference": -0.118, "mean_absolute_difference_as_percent_of_the_mean_size": 1.2, "mean_absolute_difference_in_changes_between_members_as_percent_of_their_mean_size": 12.5}, "CCSD(T) against ωB97M-V": {"on_each_member's_sign": {"agree": 4, "disagree": 0}, "on_each_pair's_order": {"agree": 5, "disagree": 0, "too_close_to_tell": 1}, "mean_difference": 0.01, "mean_absolute_difference_as_percent_of_the_mean_size": 0.3, "mean_absolute_difference_in_changes_between_members_as_percent_of_their_mean_size": 7.0}}}, {"quantity": "the threshold at 0 K of dissociative attachment, with the electron on what remains, in eV", "methods_and_checks": ["A threshold is the least energy that an electron has to bring for the parts at rest, with no barrier or resonance calculated, and a negative one means that the step gives out energy. Single points in PySCF, in a triple-zeta basis with diffuse functions (quadruple zeta for CCSD(T)), on ωB97X-D3(BJ) structures, with a shared spin–orbit shift and, unless the value is vertical, zero-point energy. A member may never have been made. Each ion has the lowest form that any start reached. Other isomers weren't searched for, and may lie lower. Thresholds of attachment aren't checked against measurements."], "members": [{"member": "e⁻ + Sn(CF3) → Sn⁻ + CF3", "ωB97M-V": 1.25, "PBE0-D3(BJ)": 0.94, "r²SCAN-D4": 0.8, "B2GP-PLYP-D3(BJ)": 1.15, "CCSD(T)": 1.06}, {"member": "e⁻ + SnH(CF3) → SnH⁻ + CF3", "ωB97M-V": 1.32, "PBE0-D3(BJ)": 1.01, "r²SCAN-D4": 0.84, "B2GP-PLYP-D3(BJ)": 1.23, "CCSD(T)": 1.21}, {"member": "e⁻ + SnH2(CF3) → SnH2⁻ + CF3", "ωB97M-V": 0.58, "PBE0-D3(BJ)": 0.38, "r²SCAN-D4": 0.3, "B2GP-PLYP-D3(BJ)": 0.48, "CCSD(T)": 0.48}, {"member": "e⁻ + SnH3(CF3) → SnH3⁻ + CF3", "ωB97M-V": 1.04, "PBE0-D3(BJ)": 0.86, "r²SCAN-D4": 0.75, "B2GP-PLYP-D3(BJ)": 0.99, "CCSD(T)": 0.99}], "agreement": {"margin": 0.05, "all methods": {"on_each_member's_sign": {"agree": 4, "disagree": 0}, "on_each_pair's_order": {"agree": 4, "disagree": 0, "too_close_to_tell": 2}}, "PBE0-D3(BJ) against ωB97M-V": {"on_each_member's_sign": {"agree": 4, "disagree": 0}, "on_each_pair's_order": {"agree": 6, "disagree": 0}, "mean_difference": -0.25, "mean_absolute_difference_as_percent_of_the_mean_size": 23.9, "mean_absolute_difference_in_changes_between_members_as_percent_of_their_mean_size": 20.6}, "r²SCAN-D4 against ωB97M-V": {"on_each_member's_sign": {"agree": 4, "disagree": 0}, "on_each_pair's_order": {"agree": 4, "disagree": 0, "too_close_to_tell": 2}, "mean_difference": -0.375, "mean_absolute_difference_as_percent_of_the_mean_size": 35.8, "mean_absolute_difference_in_changes_between_members_as_percent_of_their_mean_size": 31.3}, "B2GP-PLYP-D3(BJ) against ωB97M-V": {"on_each_member's_sign": {"agree": 4, "disagree": 0}, "on_each_pair's_order": {"agree": 6, "disagree": 0}, "mean_difference": -0.085, "mean_absolute_difference_as_percent_of_the_mean_size": 8.1, "mean_absolute_difference_in_changes_between_members_as_percent_of_their_mean_size": 6.6}, "CCSD(T) against ωB97M-V": {"on_each_member's_sign": {"agree": 4, "disagree": 0}, "on_each_pair's_order": {"agree": 6, "disagree": 0}, "mean_difference": -0.113, "mean_absolute_difference_as_percent_of_the_mean_size": 10.7, "mean_absolute_difference_in_changes_between_members_as_percent_of_their_mean_size": 17.7}}}]}